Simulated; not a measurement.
{"formula": "Sc6InBi", "space_group": "P4/mmm", "property": "plasma frequency and Fermi velocity", "method": {"name": "r²SCAN", "program": "The DFT code and BoltzTraP2 26.3.1", "known_error": "In our tests on 28 metals, its plasma frequencies missed the measured ones by 13% in the median and were mostly too high, most of all in the magnets Fe and FeSn, at 1.7 and 2.6 times the measured."}, "notes": ["BoltzTraP2 interpolated the bands from 256 irreducible k-points. The sums over the Fermi surface are at 300 K, without spin–orbit coupling. The plasma frequency is Drude's, unscreened. All electrons are taken to have one mean free path λ, which isn't calculated. Correlations that make electrons heavier are left out.", "These are the figures of the magnetic order that is given, and can change much with that order.", "The remaining notes are on the crystal's structure and ground state.", "r²SCAN can give a metal moments that are too large, or that the real one lacks, and can choose the wrong order."], "structure": {"cell": {"a": 4.556, "c": 9.103}, "sites": [["Sc", "1a", 0, 0, 0], ["Sc", "1b", 0, 0, 0.5], ["Sc", "4i", 0, 0.5, 0.2431], ["In", "1c", 0.5, 0.5, 0], ["Bi", "1d", 0.5, 0.5, 0.5]], "relaxed_in": "r²SCAN", "starting_structure": "a calculated one from the Alexandria database"}, "values": {"plasma_frequency_eV": 2.53, "rms_fermi_velocity_1e5_m_per_s": 2.95, "resistivity_times_mean_free_path_1e-16_ohm_m2": 25.3, "lowest_plasma_frequency_eV": 2.32, "highest_plasma_frequency_eV": 2.62, "resistivity_times_mean_free_path_along_best_axis_1e-16_ohm_m2": 23.0, "resistivity_times_mean_free_path_along_worst_axis_1e-16_ohm_m2": 31.4, "spin_polarisation_of_current_percent": 2}, "ground_state": {"method": "r²SCAN", "program": "dft", "energy_above_hull_meV_per_atom": 49, "magnetic_order": "ferromagnetic"}, "notes_on_the_results": {"notes": ["The plasma frequency is 2.62 eV in the ab plane and 2.32 along c, with a root mean square of 2.53.", "The resistivity times λ is 23.0 × 10⁻¹⁶ Ω m² in the ab plane and 31.4 along c, with a harmonic mean of 25.3.", "The mean plasma frequency is 1.80 eV for the majority spin and 1.77 eV for the minority spin, which add in squares. In these sums the two spins have 0.52 and 0.14 states per eV and atom, with root-mean-square velocities of 2.37 and 4.50 × 10⁵ m/s. With one relaxation time, the current's spin polarisation is 2%, in favour of the majority spin."]}, "run_times": {"this_property": ["r²SCAN single point with band energies, 5 runs (8 atoms, 512 k-points, spin-polarised): from 17 s (bands at 50 k-points) to 24 s (bands at 320 k-points) on 16 vCPUs (AMD EPYC), summing to 98 s.", "BoltzTraP2, band interpolation and Boltzmann transport, 3 runs (8 atoms): from 6 s (14 bands, 50 irreducible k-points) to 6 s (15 bands, 256 irreducible k-points) on 4 vCPUs (AMD EPYC), summing to 18 s.", "Together these used 27 vCPU-minutes."]}}